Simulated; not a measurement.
{"material": "amorphous Ta₀.₆Si₀.₄O₂.₃ on GaN", "family": "amorphous insulators on GaN and silicon carbide", "design": {"channel": "GaN", "host": "Ta", "guest": "Si", "share": 0.4, "nitrogen": 0}, "what": "one periodic stack of amorphous Ta₀.₆Si₀.₄O₂.₃ and GaN(0001), with two interfaces", "formula": "Ga120Ta20H18N120O85Si13", "method": "Quenched from the melt with the learned potential PET-MAD, and partly relaxed in r²SCAN with the channel's inner planes held. The barriers use this stack's line-up, HSE06 edges for the channel, and dielectric-dependent PBE0 edges for the vibrating glass. The channel is two mirrored halves, whose backs are capped with hydrogen and face each other across a gap.", "check_against_measurements": {"summary": "Barriers for holes were compared with 18 photoemission values from three groups, mostly of simple oxides on GaN. A change of insulator within one group's values was 0.63 eV off, against 1.03 eV for predicting no change, but among the metal oxides alone it was hardly better than predicting no change. Barriers for electrons failed the same check (1.6 eV off, no better than no change), and oxynitrides, the interface's own dipole and the other properties are unchecked.", "properties": {"barrier for holes": {"bar": "missed, with an error in a change of 0.63 eV, where 0.5 was allowed and predicting no change gives 1.03", "least_change_taken_as_resolved": "0.65 eV"}}, "failed": {"barrier for electrons": "an error in a change of 1.63 eV, against a bar of 0.50 and 1.60 for predicting no change"}}, "known_limit": "Against 12 measured cases on GaN and SiC, ten of this method's conduction edges were within about 0.8 eV, as often high as low. MgO's was about 3 eV too low, and that of an oxide of Al and Ti 1.5 eV too high. So a change in the barrier for electrons between insulators was no better than predicting none.", "caveats": ["By our own rule, a cell is partly crystallised if its cations' strongest Bragg peak is over half a perfect crystal's. Glassy ones have 0.15 to 0.4 of it, and some lie between.", "The hybrid's gaps of these glasses can miss those of real films by about 2 eV either way. Silica's is 9.9 eV against a measured 8.9 (Afanas'ev and Stesmans, 2000), and MgO's barriers on GaN are 2.3 eV for holes and 0.1 for electrons, against a measured 1.2 and 2.8 (Supardan and colleagues, 2019)."], "against_photoemission": "This very pair wasn't compared. In the check's Ta₂O₅ on GaN, the insulator's conduction edge over the channel's valence edge is 0.78 eV above one group's measured value, and the barrier for holes is 0.44 eV above one group's measured value. This design may miss by another amount.", "quench_ps": 13.8, "partly_crystallised": false, "strongest_bragg_peak_of_the_cations": 0.275, "barriers_ev": {"electrons": 1.749, "holes": 1.476}, "r2scan_gap_at_one_k_point_ev": 2.376, "largest_force_left_ev_angstrom": 0.073, "structure_from_learned_potential": {"lattice_angstrom": [[9.567, 5.524, 0.0], [-9.567, 5.524, 0.0], [0.0, 0.0, 48.331]], "sites_fractional": [["Ga", 0.0015, 0.5073, 0.5799], ["Ga", 0.1712, 0.835, 0.5782], ["Ga", 0.9941, 0.9913, 0.5806], ["Ga", 0.1672, 0.3391, 0.5821], ["Ga", 0.3391, 0.6658, 0.5807], ["Ga", 0.3326, 0.1679, 0.5803], ["Ga", 0.5024, 0.5001, 0.5781], ["Ga", 0.668, 0.835, 0.5796], ["Ga", 0.4979, 0.9955, 0.5813], ["Ga", 0.6681, 0.3324, 0.5802], ["Ga", 0.8327, 0.6634, 0.579], ["Ga", 0.8343, 0.1651, 0.58], ["N", 0.1734, 0.6679, 0.5674], ["N", 0.3373, 0.0042, 0.5668], ["N", 0.1608, 0.1665, 0.5691], ["N", 0.3319, 0.4977, 0.5667], ["N", 0.4999, 0.8321, 0.5661], ["N", 0.502, 0.3317, 0.567], ["N", 0.6686, 0.6685, 0.5666], ["N", 0.8343, 0.0005, 0.5666], ["N", 0.666, 0.1636, 0.5684], ["N", 0.8317, 0.4979, 0.566], ["N", 0.0018, 0.8293, 0.5662], ["N", 0.0004, 0.3374, 0.5682], ["Ga", 0.1681, 0.6667, 0.5268], ["Ga", 0.3348, 0.001, 0.5267], ["Ga", 0.1655, 0.1668, 0.5277], ["Ga", 0.3324, 0.4998, 0.5266], ["Ga", 0.4997, 0.8332, 0.5266], ["Ga", 0.5005, 0.3327, 0.5267], ["Ga", 0.6671, 0.6674, 0.5264], ["Ga", 0.8334, 0.9999, 0.5266], ["Ga", 0.6662, 0.1658, 0.5273], ["Ga", 0.833, 0.4996, 0.5263], ["Ga", 0.0001, 0.8328, 0.5263], ["Ga", 0.0005, 0.3341, 0.5273], ["N", 0.0, 0.5, 0.5135], ["N", 0.1667, 0.8333, 0.5135], ["N", 0.0, 0.0, 0.5135], ["N", 0.1667, 0.3333, 0.5135], ["N", 0.3333, 0.6667, 0.5135], ["N", 0.3333, 0.1667, 0.5135], ["N", 0.5, 0.5, 0.5135], ["N", 0.6667, 0.8333, 0.5135], ["N", 0.5, 0.0, 0.5135], ["N", 0.6667, 0.3333, 0.5135], ["N", 0.8333, 0.6667, 0.5135], ["N", 0.8333, 0.1667, 0.5135], ["Ga", 0.0, 0.5, 0.4731], ["Ga", 0.1667, 0.8333, 0.4731], ["Ga", 0.0, 0.0, 0.4731], ["Ga", 0.1667, 0.3333, 0.4731], ["Ga", 0.3333, 0.6667, 0.4731], ["Ga", 0.3333, 0.1667, 0.4731], ["Ga", 0.5, 0.5, 0.4731], ["Ga", 0.6667, 0.8333, 0.4731], ["Ga", 0.5, 0.0, 0.4731], ["Ga", 0.6667, 0.3333, 0.4731], ["Ga", 0.8333, 0.6667, 0.4731], ["Ga", 0.8333, 0.1667, 0.4731], ["N", 0.1667, 0.6667, 0.4598], ["N", 0.3333, 1.0, 0.4598], ["N", 0.1667, 0.1667, 0.4598], ["N", 0.3333, 0.5, 0.4598], ["N", 0.5, 0.8333, 0.4598], ["N", 0.5, 0.3333, 0.4598], ["N", 0.6667, 0.6667, 0.4598], ["N", 0.8333, 1.0, 0.4598], ["N", 0.6667, 0.1667, 0.4598], ["N", 0.8333, 0.5, 0.4598], ["N", 0.0, 0.8333, 0.4598], ["N", 1.0, 0.3333, 0.4598], ["Ga", 0.1667, 0.6667, 0.4193], ["Ga", 0.3333, 1.0, 0.4193], ["Ga", 0.1667, 0.1667, 0.4193], ["Ga", 0.3333, 0.5, 0.4193], ["Ga", 0.5, 0.8333, 0.4193], ["Ga", 0.5, 0.3333, 0.4193], ["Ga", 0.6667, 0.6667, 0.4193], ["Ga", 0.8333, 1.0, 0.4193], ["Ga", 0.6667, 0.1667, 0.4193], ["Ga", 0.8333, 0.5, 0.4193], ["Ga", 0.0, 0.8333, 0.4193], ["Ga", 1.0, 0.3333, 0.4193], ["N", 0.0, 0.5, 0.4061], ["N", 0.1667, 0.8333, 0.4061], ["N", 0.0, 0.0, 0.4061], ["N", 0.1667, 0.3333, 0.4061], ["N", 0.3333, 0.6667, 0.4061], ["N", 0.3333, 0.1667, 0.4061], ["N", 0.5, 0.5, 0.4061], ["N", 0.6667, 0.8333, 0.4061], ["N", 0.5, 0.0, 0.4061], ["N", 0.6667, 0.3333, 0.4061], ["N", 0.8333, 0.6667, 0.4061], ["N", 0.8333, 0.1667, 0.4061], ["Ga", 0.0, 0.5, 0.3656], ["Ga", 0.1667, 0.8333, 0.3656], ["Ga", 0.0, 0.0, 0.3656], ["Ga", 0.1667, 0.3333, 0.3656], ["Ga", 0.3333, 0.6667, 0.3656], ["Ga", 0.3333, 0.1667, 0.3656], ["Ga", 0.5, 0.5, 0.3656], ["Ga", 0.6667, 0.8333, 0.3656], ["Ga", 0.5, 0.0, 0.3656], ["Ga", 0.6667, 0.3333, 0.3656], ["Ga", 0.8333, 0.6667, 0.3656], ["Ga", 0.8333, 0.1667, 0.3656], ["N", 0.1667, 0.6667, 0.3523], ["N", 0.3333, 1.0, 0.3523], ["N", 0.1667, 0.1667, 0.3523], ["N", 0.3333, 0.5, 0.3523], ["N", 0.5, 0.8333, 0.3523], ["N", 0.5, 0.3333, 0.3523], ["N", 0.6667, 0.6667, 0.3523], ["N", 0.8333, 1.0, 0.3523], ["N", 0.6667, 0.1667, 0.3523], ["N", 0.8333, 0.5, 0.3523], ["N", 0.0, 0.8333, 0.3523], ["N", 1.0, 0.3333, 0.3523], ["H", 0.3333, 1.0, 0.3312], ["H", 0.1667, 0.1667, 0.3312], ["H", 0.3333, 0.5, 0.3312], ["H", 0.5, 0.8333, 0.3312], ["H", 0.6667, 0.6667, 0.3312], ["H", 0.6667, 0.1667, 0.3312], ["H", 0.8333, 0.5, 0.3312], ["H", 0.0, 0.8333, 0.3312], ["H", 1.0, 0.3333, 0.3312], ["Ga", 0.0008, 0.5075, 0.0006], ["Ga", 0.1762, 0.8384, 0.9995], ["Ga", 0.0061, 0.0038, 0.0013], ["Ga", 0.1572, 0.3352, 0.9954], ["Ga", 0.3369, 0.6695, 0.0031], ["Ga", 0.3377, 0.1695, 0.0003], ["Ga", 0.4996, 0.5043, 0.9995], ["Ga", 0.6723, 0.8381, 0.0019], ["Ga", 0.5073, 0.0043, 0.001], ["Ga", 0.6738, 0.3402, 0.9978], ["Ga", 0.8351, 0.6729, 0.0006], ["Ga", 0.8539, 0.1761, 0.9994], ["N", 0.1704, 0.6717, 0.0136], ["N", 0.3395, 0.0044, 0.0141], ["N", 0.1712, 0.1759, 0.0119], ["N", 0.3281, 0.497, 0.0128], ["N", 0.5051, 0.8355, 0.0146], ["N", 0.5047, 0.3377, 0.0118], ["N", 0.6678, 0.6683, 0.0138], ["N", 0.8412, 0.0065, 0.0142], ["N", 0.6789, 0.1731, 0.0108], ["N", 0.8339, 0.5063, 0.0138], ["N", 0.0069, 0.835, 0.0133], ["N", 0.0057, 0.3467, 0.0144], ["Ga", 0.1664, 0.6672, 0.0539], ["Ga", 0.3337, 0.0002, 0.0539], ["Ga", 0.1676, 0.1692, 0.0529], ["Ga", 0.3315, 0.498, 0.0532], ["Ga", 0.5009, 0.8337, 0.0544], ["Ga", 0.5012, 0.3341, 0.0528], ["Ga", 0.6667, 0.6663, 0.0539], ["Ga", 0.8346, 0.0014, 0.0541], ["Ga", 0.6693, 0.1685, 0.0527], ["Ga", 0.8332, 0.5006, 0.0536], ["Ga", 0.001, 0.8331, 0.0537], ["Ga", 0.0017, 0.3354, 0.0538], ["N", 0.0, 0.5, 0.067], ["N", 0.1667, 0.8333, 0.067], ["N", 0.0, 0.0, 0.067], ["N", 0.1667, 0.3333, 0.067], ["N", 0.3333, 0.6667, 0.067], ["N", 0.3333, 0.1667, 0.067], ["N", 0.5, 0.5, 0.067], ["N", 0.6667, 0.8333, 0.067], ["N", 0.5, 0.0, 0.067], ["N", 0.6667, 0.3333, 0.067], ["N", 0.8333, 0.6667, 0.067], ["N", 0.8333, 0.1667, 0.067], ["Ga", 0.0, 0.5, 0.1075], ["Ga", 0.1667, 0.8333, 0.1075], ["Ga", 0.0, 0.0, 0.1075], ["Ga", 0.1667, 0.3333, 0.1075], ["Ga", 0.3333, 0.6667, 0.1075], ["Ga", 0.3333, 0.1667, 0.1075], ["Ga", 0.5, 0.5, 0.1075], ["Ga", 0.6667, 0.8333, 0.1075], ["Ga", 0.5, 0.0, 0.1075], ["Ga", 0.6667, 0.3333, 0.1075], ["Ga", 0.8333, 0.6667, 0.1075], ["Ga", 0.8333, 0.1667, 0.1075], ["N", 0.1667, 0.6667, 0.1207], ["N", 0.3333, 1.0, 0.1207], ["N", 0.1667, 0.1667, 0.1207], ["N", 0.3333, 0.5, 0.1207], ["N", 0.5, 0.8333, 0.1207], ["N", 0.5, 0.3333, 0.1207], ["N", 0.6667, 0.6667, 0.1207], ["N", 0.8333, 1.0, 0.1207], ["N", 0.6667, 0.1667, 0.1207], ["N", 0.8333, 0.5, 0.1207], ["N", 0.0, 0.8333, 0.1207], ["N", 1.0, 0.3333, 0.1207], ["Ga", 0.1667, 0.6667, 0.1612], ["Ga", 0.3333, 1.0, 0.1612], ["Ga", 0.1667, 0.1667, 0.1612], ["Ga", 0.3333, 0.5, 0.1612], ["Ga", 0.5, 0.8333, 0.1612], ["Ga", 0.5, 0.3333, 0.1612], ["Ga", 0.6667, 0.6667, 0.1612], ["Ga", 0.8333, 1.0, 0.1612], ["Ga", 0.6667, 0.1667, 0.1612], ["Ga", 0.8333, 0.5, 0.1612], ["Ga", 0.0, 0.8333, 0.1612], ["Ga", 1.0, 0.3333, 0.1612], ["N", 0.0, 0.5, 0.1745], ["N", 0.1667, 0.8333, 0.1745], ["N", 0.0, 0.0, 0.1745], ["N", 0.1667, 0.3333, 0.1745], ["N", 0.3333, 0.6667, 0.1745], ["N", 0.3333, 0.1667, 0.1745], ["N", 0.5, 0.5, 0.1745], ["N", 0.6667, 0.8333, 0.1745], ["N", 0.5, 0.0, 0.1745], ["N", 0.6667, 0.3333, 0.1745], ["N", 0.8333, 0.6667, 0.1745], ["N", 0.8333, 0.1667, 0.1745], ["Ga", 0.0, 0.5, 0.2149], ["Ga", 0.1667, 0.8333, 0.2149], ["Ga", 0.0, 0.0, 0.2149], ["Ga", 0.1667, 0.3333, 0.2149], ["Ga", 0.3333, 0.6667, 0.2149], ["Ga", 0.3333, 0.1667, 0.2149], ["Ga", 0.5, 0.5, 0.2149], ["Ga", 0.6667, 0.8333, 0.2149], ["Ga", 0.5, 0.0, 0.2149], ["Ga", 0.6667, 0.3333, 0.2149], ["Ga", 0.8333, 0.6667, 0.2149], ["Ga", 0.8333, 0.1667, 0.2149], ["N", 0.1667, 0.6667, 0.2282], ["N", 0.3333, 1.0, 0.2282], ["N", 0.1667, 0.1667, 0.2282], ["N", 0.3333, 0.5, 0.2282], ["N", 0.5, 0.8333, 0.2282], ["N", 0.5, 0.3333, 0.2282], ["N", 0.6667, 0.6667, 0.2282], ["N", 0.8333, 1.0, 0.2282], ["N", 0.6667, 0.1667, 0.2282], ["N", 0.8333, 0.5, 0.2282], ["N", 0.0, 0.8333, 0.2282], ["N", 1.0, 0.3333, 0.2282], ["H", 0.3333, 1.0, 0.2493], ["H", 0.1667, 0.1667, 0.2493], ["H", 0.3333, 0.5, 0.2493], ["H", 0.5, 0.8333, 0.2493], ["H", 0.6667, 0.6667, 0.2493], ["H", 0.6667, 0.1667, 0.2493], ["H", 0.8333, 0.5, 0.2493], ["H", 0.0, 0.8333, 0.2493], ["H", 1.0, 0.3333, 0.2493], ["O", 0.9896, 0.8634, 0.9178], ["O", 0.2122, 0.4128, 0.9529], ["O", 0.8947, 0.2687, 0.9134], ["Ta", 0.1963, 0.7133, 0.7313], ["Si", 0.8168, 0.3649, 0.7923], ["Ta", 0.7933, 0.1892, 0.879], ["O", 0.7525, 0.531, 0.6695], ["O", 0.5641, 0.6711, 0.8175], ["Ta", 0.3774, 0.4932, 0.6449], ["O", 0.1968, 0.862, 0.6158], ["O", 0.0031, 0.1422, 0.7602], ["O", 0.9007, 0.052, 0.9248], ["Si", 0.7851, 0.8077, 0.7312], ["Si", 0.1021, 0.9479, 0.731], ["O", 0.1379, 0.5425, 0.7531], ["O", 0.0091, 0.5736, 0.7169], ["O", 0.9887, 0.7716, 0.655], ["Ta", 0.7298, 0.4943, 0.8717], ["O", 0.6543, 0.2938, 0.8], ["O", 0.7928, 0.3578, 0.8741], ["O", 0.996, 0.6322, 0.9141], ["O", 0.3556, 0.0853, 0.8496], ["O", 0.8058, 0.6397, 0.6177], ["O", 0.7073, 0.6797, 0.7101], ["Ta", 0.0918, 0.7961, 0.8917], ["O", 0.7027, 0.3469, 0.6184], ["O", 0.9854, 0.2168, 0.9689], ["Si", 0.3658, 0.555, 0.9471], ["Si", 0.2436, 0.1698, 0.6443], ["Si", 0.9815, 0.45, 0.7393], ["O", 0.5024, 0.8169, 0.6634], ["O", 0.3275, 0.1738, 0.6174], ["O", 0.6362, 0.5986, 0.8629], ["O", 0.8353, 0.6802, 0.9606], ["O", 0.3432, 0.6856, 0.9629], ["O", 0.019, 0.9677, 0.9642], ["Ta", 0.8383, 0.8724, 0.9372], ["Ta", 0.9648, 0.1364, 0.7186], ["Si", 0.5133, 0.8315, 0.6294], ["O", 0.3577, 0.7355, 0.7127], ["O", 0.4868, 0.9548, 0.6186], ["O", 0.58, 0.3467, 0.8502], ["Ta", 0.5347, 0.1816, 0.8307], ["O", 0.1632, 0.8608, 0.7147], ["Si", 0.1945, 0.053, 0.8475], ["O", 0.4985, 0.7391, 0.8641], ["O", 0.9171, 0.6321, 0.8604], ["O", 0.4201, 0.0503, 0.7994], ["O", 0.1629, 0.1665, 0.9234], ["O", 0.7706, 0.7791, 0.6601], ["O", 0.3161, 0.3172, 0.6607], ["O", 0.7195, 0.4987, 0.9096], ["O", 0.6594, 0.0026, 0.8928], ["O", 0.1469, 0.3589, 0.8953], ["O", 0.0868, 0.14, 0.6397], ["O", 0.7019, 0.3777, 0.9606], ["O", 0.9544, 0.3019, 0.727], ["Ta", 0.2365, 0.9353, 0.7912], ["O", 0.8042, 0.9587, 0.7201], ["O", 0.1212, 0.4903, 0.8435], ["O", 0.5302, 0.5681, 0.6694], ["O", 0.2467, 0.7645, 0.6695], ["O", 0.1002, 0.0773, 0.7145], ["O", 0.9844, 0.5199, 0.9632], ["O", 0.8457, 0.9682, 0.8094], ["Ta", 0.9653, 0.1561, 0.7969], ["O", 0.9132, 0.488, 0.8135], ["Ta", 0.0437, 0.2498, 0.9293], ["Si", 0.8706, 0.7861, 0.6353], ["O", 0.4842, 0.5407, 0.9633], ["O", 0.3817, 0.6736, 0.6193], ["O", 0.8564, 0.2391, 0.7948], ["O", 0.9376, 0.9138, 0.615], ["O", 0.1563, 0.0207, 0.8143], ["Ta", 0.1803, 0.868, 0.6525], ["Ta", 0.7351, 0.7776, 0.7983], ["O", 0.3192, 0.1328, 0.963], ["O", 0.6925, 0.7873, 0.9108], ["O", 0.2831, 0.5547, 0.6711], ["O", 0.8684, 0.1681, 0.618], ["Ta", 0.0604, 0.6168, 0.8377], ["O", 0.9394, 0.2059, 0.8583], ["O", 0.6444, 0.1245, 0.8473], ["O", 0.1582, 0.7647, 0.8128], ["O", 0.2176, 0.8431, 0.9605], ["O", 0.1883, 0.1865, 0.8587], ["O", 0.3999, 0.8386, 0.9184], ["O", 0.9932, 0.5584, 0.6159], ["O", 0.1852, 0.0062, 0.7598], ["Ta", 0.1779, 0.0212, 0.9387], ["O", 0.3597, 0.4731, 0.8503], ["O", 0.4945, 0.9695, 0.9643], ["O", 0.4175, 0.6154, 0.9167], ["O", 0.6536, 0.8435, 0.6171], ["O", 0.0808, 0.9151, 0.8637], ["Si", 0.6918, 0.6343, 0.6778], ["O", 0.2611, 0.819, 0.7628], ["Ta", 0.5371, 0.8063, 0.9001], ["Ta", 0.8485, 0.5348, 0.9423], ["Si", 0.3568, 0.7161, 0.6794], ["O", 0.9208, 0.375, 0.6562], ["O", 0.1695, 0.3885, 0.6217], ["Si", 0.3607, 0.8412, 0.9505], ["O", 0.4769, 0.4868, 0.6151], ["O", 0.1215, 0.2784, 0.8151], ["O", 0.9651, 0.1805, 0.6811], ["O", 0.2457, 0.051, 0.6644], ["O", 0.8388, 0.7033, 0.803], ["O", 0.9394, 0.8354, 0.738], ["O", 0.2449, 0.9494, 0.9098], ["Si", 0.5106, 0.6118, 0.8489], ["Ta", 0.841, 0.4764, 0.6404], ["O", 0.1817, 0.7296, 0.8682], ["Ta", 0.0017, 0.258, 0.6439], ["Ta", 0.164, 0.3455, 0.857], ["O", 0.7193, 0.8607, 0.9656], ["O", 0.6975, 0.7727, 0.7599], ["O", 0.8554, 0.4191, 0.7605]]}, "structure_after_r2scan": {"lattice_angstrom": [[9.567, 5.524, 0.0], [-9.567, 5.524, 0.0], [0.0, 0.0, 48.331]], "sites_fractional": [["Ga", 0.9991, 0.5067, 0.5801], ["Ga", 0.169, 0.8343, 0.5785], ["Ga", 0.991, 0.9893, 0.5809], ["Ga", 0.164, 0.337, 0.5822], ["Ga", 0.3361, 0.6642, 0.5805], ["Ga", 0.3302, 0.1666, 0.5806], ["Ga", 0.4995, 0.4987, 0.5784], ["Ga", 0.6653, 0.8337, 0.5803], ["Ga", 0.4957, 0.9939, 0.5816], ["Ga", 0.6662, 0.3312, 0.5802], ["Ga", 0.83, 0.6622, 0.5792], ["Ga", 0.8322, 0.164, 0.5799], ["N", 0.1709, 0.6674, 0.5674], ["N", 0.3354, 0.0032, 0.567], ["N", 0.1582, 0.1645, 0.5692], ["N", 0.329, 0.4962, 0.5667], ["N", 0.4978, 0.8309, 0.5662], ["N", 0.4998, 0.3306, 0.5672], ["N", 0.6658, 0.6674, 0.5668], ["N", 0.8316, 0.9988, 0.5667], ["N", 0.6638, 0.1622, 0.5683], ["N", 0.8296, 0.4971, 0.566], ["N", 0.9995, 0.8281, 0.5664], ["N", 0.998, 0.3365, 0.5682], ["Ga", 0.1678, 0.6667, 0.5269], ["Ga", 0.3347, 0.001, 0.5269], ["Ga", 0.1651, 0.1666, 0.5278], ["Ga", 0.3321, 0.4996, 0.5267], ["Ga", 0.4997, 0.8332, 0.5267], ["Ga", 0.5002, 0.3327, 0.5268], ["Ga", 0.6668, 0.6674, 0.5266], ["Ga", 0.833, 0.9996, 0.5267], ["Ga", 0.6658, 0.1656, 0.5273], ["Ga", 0.8328, 0.4996, 0.5263], ["Ga", 0.9998, 0.8327, 0.5264], ["Ga", 0.0002, 0.334, 0.5273], ["N", 0.0, 0.5, 0.5135], ["N", 0.1667, 0.8333, 0.5135], ["N", 0.0, 0.0, 0.5135], ["N", 0.1667, 0.3333, 0.5135], ["N", 0.3333, 0.6667, 0.5135], ["N", 0.3333, 0.1667, 0.5135], ["N", 0.5, 0.5, 0.5135], ["N", 0.6667, 0.8333, 0.5135], ["N", 0.5, 0.0, 0.5135], ["N", 0.6667, 0.3333, 0.5135], ["N", 0.8333, 0.6667, 0.5135], ["N", 0.8333, 0.1667, 0.5135], ["Ga", 0.0, 0.5, 0.4731], ["Ga", 0.1667, 0.8333, 0.4731], ["Ga", 0.0, 0.0, 0.4731], ["Ga", 0.1667, 0.3333, 0.4731], ["Ga", 0.3333, 0.6667, 0.4731], ["Ga", 0.3333, 0.1667, 0.4731], ["Ga", 0.5, 0.5, 0.4731], ["Ga", 0.6667, 0.8333, 0.4731], ["Ga", 0.5, 0.0, 0.4731], ["Ga", 0.6667, 0.3333, 0.4731], ["Ga", 0.8333, 0.6667, 0.4731], ["Ga", 0.8333, 0.1667, 0.4731], ["N", 0.1667, 0.6667, 0.4598], ["N", 0.3333, 1.0, 0.4598], ["N", 0.1667, 0.1667, 0.4598], ["N", 0.3333, 0.5, 0.4598], ["N", 0.5, 0.8333, 0.4598], ["N", 0.5, 0.3333, 0.4598], ["N", 0.6667, 0.6667, 0.4598], ["N", 0.8333, 1.0, 0.4598], ["N", 0.6667, 0.1667, 0.4598], ["N", 0.8333, 0.5, 0.4598], ["N", 0.0, 0.8333, 0.4598], ["N", 1.0, 0.3333, 0.4598], ["Ga", 0.1667, 0.6667, 0.4193], ["Ga", 0.3333, 1.0, 0.4193], ["Ga", 0.1667, 0.1667, 0.4193], ["Ga", 0.3333, 0.5, 0.4193], ["Ga", 0.5, 0.8333, 0.4193], ["Ga", 0.5, 0.3333, 0.4193], ["Ga", 0.6667, 0.6667, 0.4193], ["Ga", 0.8333, 1.0, 0.4193], ["Ga", 0.6667, 0.1667, 0.4193], ["Ga", 0.8333, 0.5, 0.4193], ["Ga", 0.0, 0.8333, 0.4193], ["Ga", 1.0, 0.3333, 0.4193], ["N", 0.0, 0.5, 0.4061], ["N", 0.1667, 0.8333, 0.4061], ["N", 0.0, 0.0, 0.4061], ["N", 0.1667, 0.3333, 0.4061], ["N", 0.3333, 0.6667, 0.4061], ["N", 0.3333, 0.1667, 0.4061], ["N", 0.5, 0.5, 0.4061], ["N", 0.6667, 0.8333, 0.4061], ["N", 0.5, 0.0, 0.4061], ["N", 0.6667, 0.3333, 0.4061], ["N", 0.8333, 0.6667, 0.4061], ["N", 0.8333, 0.1667, 0.4061], ["Ga", 0.0, 0.5, 0.3656], ["Ga", 0.1667, 0.8333, 0.3656], ["Ga", 0.0, 0.0, 0.3656], ["Ga", 0.1667, 0.3333, 0.3656], ["Ga", 0.3333, 0.6667, 0.3656], ["Ga", 0.3333, 0.1667, 0.3656], ["Ga", 0.5, 0.5, 0.3656], ["Ga", 0.6667, 0.8333, 0.3656], ["Ga", 0.5, 0.0, 0.3656], ["Ga", 0.6667, 0.3333, 0.3656], ["Ga", 0.8333, 0.6667, 0.3656], ["Ga", 0.8333, 0.1667, 0.3656], ["N", 0.1667, 0.6667, 0.3523], ["N", 0.3333, 1.0, 0.3523], ["N", 0.1667, 0.1667, 0.3523], ["N", 0.3333, 0.5, 0.3523], ["N", 0.5, 0.8333, 0.3523], ["N", 0.5, 0.3333, 0.3523], ["N", 0.6667, 0.6667, 0.3523], ["N", 0.8333, 1.0, 0.3523], ["N", 0.6667, 0.1667, 0.3523], ["N", 0.8333, 0.5, 0.3523], ["N", 0.0, 0.8333, 0.3523], ["N", 1.0, 0.3333, 0.3523], ["H", 0.3333, 1.0, 0.3312], ["H", 0.1667, 0.1667, 0.3312], ["H", 0.3333, 0.5, 0.3312], ["H", 0.5, 0.8333, 0.3312], ["H", 0.6667, 0.6667, 0.3312], ["H", 0.6667, 0.1667, 0.3312], ["H", 0.8333, 0.5, 0.3312], ["H", 0.0, 0.8333, 0.3312], ["H", 1.0, 0.3333, 0.3312], ["Ga", 0.9988, 0.5033, 0.0004], ["Ga", 0.1727, 0.8348, 0.9998], ["Ga", 0.0017, 0.0007, 0.0009], ["Ga", 0.1641, 0.339, 0.9966], ["Ga", 0.3352, 0.6676, 0.0039], ["Ga", 0.3341, 0.1657, 0.9999], ["Ga", 0.499, 0.5027, 0.0], ["Ga", 0.6705, 0.836, 0.0022], ["Ga", 0.5031, 1.0, 0.0006], ["Ga", 0.6704, 0.3362, 0.9984], ["Ga", 0.8334, 0.6693, 0.0006], ["Ga", 0.8466, 0.1716, 0.9991], ["N", 0.1676, 0.6683, 0.0138], ["N", 0.3368, 0.0015, 0.014], ["N", 0.168, 0.1732, 0.0117], ["N", 0.3301, 0.4979, 0.0139], ["N", 0.5036, 0.8338, 0.0147], ["N", 0.5014, 0.3343, 0.0118], ["N", 0.6672, 0.6664, 0.0139], ["N", 0.8385, 0.004, 0.0143], ["N", 0.6737, 0.1688, 0.0111], ["N", 0.8322, 0.503, 0.0139], ["N", 0.0045, 0.8329, 0.0132], ["N", 0.0051, 0.3416, 0.0136], ["Ga", 0.1658, 0.6668, 0.054], ["Ga", 0.3335, 1.0, 0.0538], ["Ga", 0.167, 0.1687, 0.0528], ["Ga", 0.332, 0.4983, 0.0538], ["Ga", 0.5008, 0.8338, 0.0545], ["Ga", 0.5005, 0.3335, 0.0529], ["Ga", 0.6667, 0.6661, 0.0539], ["Ga", 0.8344, 0.0012, 0.0541], ["Ga", 0.6684, 0.1674, 0.0527], ["Ga", 0.833, 0.5003, 0.0537], ["Ga", 0.0007, 0.8328, 0.0536], ["Ga", 0.0016, 0.3348, 0.0535], ["N", 0.0, 0.5, 0.067], ["N", 0.1667, 0.8333, 0.067], ["N", 0.0, 0.0, 0.067], ["N", 0.1667, 0.3333, 0.067], ["N", 0.3333, 0.6667, 0.067], ["N", 0.3333, 0.1667, 0.067], ["N", 0.5, 0.5, 0.067], ["N", 0.6667, 0.8333, 0.067], ["N", 0.5, 0.0, 0.067], ["N", 0.6667, 0.3333, 0.067], ["N", 0.8333, 0.6667, 0.067], ["N", 0.8333, 0.1667, 0.067], ["Ga", 0.0, 0.5, 0.1075], ["Ga", 0.1667, 0.8333, 0.1075], ["Ga", 0.0, 0.0, 0.1075], ["Ga", 0.1667, 0.3333, 0.1075], ["Ga", 0.3333, 0.6667, 0.1075], ["Ga", 0.3333, 0.1667, 0.1075], ["Ga", 0.5, 0.5, 0.1075], ["Ga", 0.6667, 0.8333, 0.1075], ["Ga", 0.5, 0.0, 0.1075], ["Ga", 0.6667, 0.3333, 0.1075], ["Ga", 0.8333, 0.6667, 0.1075], ["Ga", 0.8333, 0.1667, 0.1075], ["N", 0.1667, 0.6667, 0.1207], ["N", 0.3333, 1.0, 0.1207], ["N", 0.1667, 0.1667, 0.1207], ["N", 0.3333, 0.5, 0.1207], ["N", 0.5, 0.8333, 0.1207], ["N", 0.5, 0.3333, 0.1207], ["N", 0.6667, 0.6667, 0.1207], ["N", 0.8333, 1.0, 0.1207], ["N", 0.6667, 0.1667, 0.1207], ["N", 0.8333, 0.5, 0.1207], ["N", 0.0, 0.8333, 0.1207], ["N", 1.0, 0.3333, 0.1207], ["Ga", 0.1667, 0.6667, 0.1612], ["Ga", 0.3333, 1.0, 0.1612], ["Ga", 0.1667, 0.1667, 0.1612], ["Ga", 0.3333, 0.5, 0.1612], ["Ga", 0.5, 0.8333, 0.1612], ["Ga", 0.5, 0.3333, 0.1612], ["Ga", 0.6667, 0.6667, 0.1612], ["Ga", 0.8333, 1.0, 0.1612], ["Ga", 0.6667, 0.1667, 0.1612], ["Ga", 0.8333, 0.5, 0.1612], ["Ga", 0.0, 0.8333, 0.1612], ["Ga", 1.0, 0.3333, 0.1612], ["N", 0.0, 0.5, 0.1745], ["N", 0.1667, 0.8333, 0.1745], ["N", 0.0, 0.0, 0.1745], ["N", 0.1667, 0.3333, 0.1745], ["N", 0.3333, 0.6667, 0.1745], ["N", 0.3333, 0.1667, 0.1745], ["N", 0.5, 0.5, 0.1745], ["N", 0.6667, 0.8333, 0.1745], ["N", 0.5, 0.0, 0.1745], ["N", 0.6667, 0.3333, 0.1745], ["N", 0.8333, 0.6667, 0.1745], ["N", 0.8333, 0.1667, 0.1745], ["Ga", 0.0, 0.5, 0.2149], ["Ga", 0.1667, 0.8333, 0.2149], ["Ga", 0.0, 0.0, 0.2149], ["Ga", 0.1667, 0.3333, 0.2149], ["Ga", 0.3333, 0.6667, 0.2149], ["Ga", 0.3333, 0.1667, 0.2149], ["Ga", 0.5, 0.5, 0.2149], ["Ga", 0.6667, 0.8333, 0.2149], ["Ga", 0.5, 0.0, 0.2149], ["Ga", 0.6667, 0.3333, 0.2149], ["Ga", 0.8333, 0.6667, 0.2149], ["Ga", 0.8333, 0.1667, 0.2149], ["N", 0.1667, 0.6667, 0.2282], ["N", 0.3333, 1.0, 0.2282], ["N", 0.1667, 0.1667, 0.2282], ["N", 0.3333, 0.5, 0.2282], ["N", 0.5, 0.8333, 0.2282], ["N", 0.5, 0.3333, 0.2282], ["N", 0.6667, 0.6667, 0.2282], ["N", 0.8333, 1.0, 0.2282], ["N", 0.6667, 0.1667, 0.2282], ["N", 0.8333, 0.5, 0.2282], ["N", 0.0, 0.8333, 0.2282], ["N", 1.0, 0.3333, 0.2282], ["H", 0.3333, 1.0, 0.2493], ["H", 0.1667, 0.1667, 0.2493], ["H", 0.3333, 0.5, 0.2493], ["H", 0.5, 0.8333, 0.2493], ["H", 0.6667, 0.6667, 0.2493], ["H", 0.6667, 0.1667, 0.2493], ["H", 0.8333, 0.5, 0.2493], ["H", 0.0, 0.8333, 0.2493], ["H", 1.0, 0.3333, 0.2493], ["O", 0.9758, 0.847, 0.9185], ["O", 0.1971, 0.3944, 0.9565], ["O", 0.8609, 0.2421, 0.9135], ["Ta", 0.1681, 0.692, 0.7306], ["Si", 0.7868, 0.3413, 0.7919], ["Ta", 0.7606, 0.1612, 0.8792], ["O", 0.7413, 0.5234, 0.6692], ["O", 0.5349, 0.6424, 0.8179], ["Ta", 0.3667, 0.4867, 0.6447], ["O", 0.1898, 0.8628, 0.6161], ["O", 0.9762, 0.1224, 0.7596], ["O", 0.882, 0.0295, 0.9217], ["Si", 0.7618, 0.791, 0.7317], ["Si", 0.078, 0.9309, 0.7311], ["O", 0.1091, 0.5198, 0.7521], ["O", 0.979, 0.554, 0.7166], ["O", 0.9786, 0.7661, 0.6548], ["Ta", 0.7032, 0.4709, 0.8724], ["O", 0.6237, 0.2688, 0.7995], ["O", 0.7598, 0.33, 0.875], ["O", 0.9825, 0.6169, 0.914], ["O", 0.3255, 0.0656, 0.8496], ["O", 0.7972, 0.6344, 0.6176], ["O", 0.691, 0.6643, 0.7101], ["Ta", 0.0795, 0.7822, 0.892], ["O", 0.6996, 0.3435, 0.6183], ["O", 0.9431, 0.1966, 0.966], ["Si", 0.3485, 0.5366, 0.9487], ["Si", 0.2368, 0.1649, 0.6446], ["Si", 0.9515, 0.4292, 0.7387], ["O", 0.4871, 0.8083, 0.6639], ["O", 0.3227, 0.1716, 0.6178], ["O", 0.6041, 0.5704, 0.8641], ["O", 0.8235, 0.6681, 0.9607], ["O", 0.3314, 0.672, 0.9638], ["O", 0.0043, 0.9586, 0.9639], ["Ta", 0.8206, 0.8532, 0.9367], ["Ta", 0.9395, 0.1177, 0.7183], ["Si", 0.5031, 0.8251, 0.6299], ["O", 0.3352, 0.721, 0.7128], ["O", 0.4809, 0.9507, 0.6188], ["O", 0.554, 0.3233, 0.8503], ["Ta", 0.5053, 0.1589, 0.8307], ["O", 0.1358, 0.8421, 0.7142], ["Si", 0.1639, 0.03, 0.8473], ["O", 0.4689, 0.711, 0.8645], ["O", 0.888, 0.6058, 0.8606], ["O", 0.3887, 0.0222, 0.7997], ["O", 0.1459, 0.1555, 0.9241], ["O", 0.7621, 0.7733, 0.6606], ["O", 0.3072, 0.3121, 0.6611], ["O", 0.7031, 0.4839, 0.9104], ["O", 0.6327, 0.9737, 0.8931], ["O", 0.1155, 0.3392, 0.8954], ["O", 0.0793, 0.1326, 0.6397], ["O", 0.6931, 0.3651, 0.9611], ["O", 0.9226, 0.2804, 0.7265], ["Ta", 0.2057, 0.912, 0.7912], ["O", 0.7789, 0.9398, 0.7197], ["O", 0.0901, 0.4659, 0.8436], ["O", 0.5199, 0.564, 0.6689], ["O", 0.2307, 0.753, 0.669], ["O", 0.075, 0.0587, 0.7144], ["O", 0.9766, 0.5135, 0.9632], ["O", 0.8119, 0.9458, 0.809], ["Ta", 0.9349, 0.1321, 0.7963], ["O", 0.8821, 0.4634, 0.8134], ["Ta", 0.0109, 0.2249, 0.9291], ["Si", 0.8602, 0.7804, 0.6354], ["O", 0.4736, 0.5293, 0.9638], ["O", 0.3719, 0.6687, 0.6193], ["O", 0.8271, 0.2163, 0.7942], ["O", 0.9254, 0.9073, 0.6148], ["O", 0.1241, 0.9968, 0.8143], ["Ta", 0.1702, 0.8632, 0.6528], ["Ta", 0.7046, 0.754, 0.7984], ["O", 0.3052, 0.121, 0.9631], ["O", 0.6685, 0.7618, 0.9118], ["O", 0.2696, 0.5448, 0.6709], ["O", 0.8586, 0.1616, 0.618], ["Ta", 0.0297, 0.5928, 0.8376], ["O", 0.9082, 0.1818, 0.8587], ["O", 0.6111, 0.0983, 0.8476], ["O", 0.1256, 0.7407, 0.8126], ["O", 0.2058, 0.8311, 0.9609], ["O", 0.1528, 0.1597, 0.8593], ["O", 0.3771, 0.8159, 0.9186], ["O", 0.9879, 0.5574, 0.616], ["O", 0.1635, 0.9904, 0.7596], ["Ta", 0.1637, 0.0118, 0.9386], ["O", 0.3282, 0.4459, 0.8505], ["O", 0.4818, 0.9548, 0.9641], ["O", 0.3907, 0.589, 0.9175], ["O", 0.6435, 0.8356, 0.6178], ["O", 0.054, 0.8907, 0.8639], ["Si", 0.6806, 0.6262, 0.6776], ["O", 0.225, 0.7934, 0.7625], ["Ta", 0.5112, 0.7776, 0.9005], ["Ta", 0.8368, 0.5221, 0.9424], ["Si", 0.3404, 0.7057, 0.6795], ["O", 0.9165, 0.3714, 0.6558], ["O", 0.1611, 0.3806, 0.6218], ["Si", 0.3463, 0.8258, 0.9508], ["O", 0.467, 0.48, 0.6151], ["O", 0.0882, 0.2521, 0.8155], ["O", 0.9466, 0.1655, 0.6806], ["O", 0.2385, 0.0465, 0.6648], ["O", 0.8137, 0.6859, 0.803], ["O", 0.9161, 0.8206, 0.7395], ["O", 0.2308, 0.9386, 0.9096], ["Si", 0.48, 0.5834, 0.8492], ["Ta", 0.8359, 0.4733, 0.6404], ["O", 0.1573, 0.7087, 0.8675], ["Ta", 0.9915, 0.2489, 0.6441], ["Ta", 0.1313, 0.3207, 0.8572], ["O", 0.7107, 0.8524, 0.9657], ["O", 0.6695, 0.7522, 0.7597], ["O", 0.8265, 0.3992, 0.7603]]}, "definitions": "The barrier for holes is the channel's valence edge less the insulator's, and that for electrons is the insulator's conduction edge less the channel's. By our own rule, the glass's valence edge passes over one filled level for every 20 anions, which in oxides usually puts it 0.2 to 0.7 eV under the highest, and with nitrogen can put it further. Its conduction edge passes over up to as many empty levels that are spread over fewer than ten atoms.", "run_times": ["r²SCAN and HSE06 on the channel's crystal (4 atoms): 11 s on 16 vCPUs (Intel Xeon).", "melt, quench and vibrations of the glass with PET-MAD, 6 runs (99 atoms): 1,942 to 2,043 s each on 4 vCPUs (AMD EPYC).", "r²SCAN relaxation of the glass in the DFT code, 6 runs (99 atoms): 217 to 488 s each on 16 vCPUs (AMD EPYC, Intel Xeon).", "levels of the glass in the DFT code, once with HSE06 and twice with dielectric-dependent PBE0, 6 runs (99 atoms): 219 to 528 s each on 16 vCPUs (AMD EPYC, Intel Xeon).", "melt and quench of the insulator on the channel with PET-MAD, 10 runs (286 atoms): 1,138 to 2,515 s each on 16 vCPUs (AMD EPYC).", "r²SCAN relaxation of the stack in the DFT code, 10 runs (376 atoms): 406 to 1,459 s each on 16 vCPUs (AMD EPYC, Intel Xeon)."]}